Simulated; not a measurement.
{"material": "amorphous HfSiO₄", "defect": "Cd in place of Si", "method": "These results are calculated by density functional theory, in the hybrid HSE06 unless a key names another functional. The film is modelled by 6 periodic cells, with no surface, which were chosen from 8 for a low energy, a wide gap and few dangling bonds. First the learned potential PET-MAD-S 1.6 quenched them from the melt at about 70 K/ps, with springs to keep hot anions from pairing. r²SCAN then aged each by keeping whichever of over 100 local disturbances lowered it, and r²SCAN+rVV10 relaxed it to zero stress. Plain r²SCAN then relaxed its atoms once more. Each site is a random Si atom of a cell. The film only relaxes about the defect, and isn't melted or annealed with it, so an impurity that was there during growth may be bonded otherwise. Our plane-wave PAW DFT code relaxed each charge at fixed volume and spin, first in r²SCAN (500 eV) from distorted starts and from the neighbouring charges' structures, and then in HSE06 (450 eV) from the best of those, at Γ. Spin–orbit coupling and zero-point motion are left out. Charged cells have Kumagai and Oba's correction, and vertical levels that of Gake et al., both in our own code, with the film's dielectric constants from perturbation theory in r²SCAN, at Γ in one to three of its cells.", "known_error": "In our tests, mostly on vacancies, H and main-group guests in oxides and nitrides, a site's thermodynamic level in HSE06 moved by 0.05 eV in VASP at the same structures (root mean square), by 0.2 in a cell four times as large, and by 0.2 with 60% more starts, which moved a mean of six sites by 0.1. Most hardly moved, and a few by 1 eV or more. Those starts moved HSE06's vertical levels by 0.4 eV, and formation energies in both HSE06 and r²SCAN by 0.2, apart from two sites in Si₃N₄. Where we compared them, HSE06's gaps of such cells lay from about 1.5 eV under measured ones (SiO₂ and AlN) to about 1 over (Nb₂O₅), so whether a level near an edge is in a real film's gap isn't settled.", "check_against_measurements": "In HSE06, eleven vertical levels in amorphous oxides were 0.9 eV from measured absorption, photoemission and detrapping energies (root mean square), which misses our bar of 0.6, though an absorption also has the attraction that these leave out. The error in a change was 1.2 eV, against 2.1 for predicting none. HSE06's thermodynamic levels in two silicate glasses failed against redox potentials in melts: under 80% of pairs were in order, and changes were worse than predicting none. A melt compensates each charge and these cells don't, and the errors follow the defect's charge, by about 1 eV for each unit.", "definitions": "A level is the Fermi level at which two relaxed charges are equal in energy, whatever barrier lies between them. A vertical level keeps the atoms of its first charge, and has no attraction between electron and hole. Each method's edges are its own highest filled and lowest empty levels of the same cell with nothing added. They can be tail states, and they and the film's own traps can lie on the miscoordinated atoms that a fast quench leaves. U is the level at which a charge gains an electron less that at which it loses one. It is given only at sites where every carrier is on or beside the defect, and the spin on the Cd changes in both steps with no bond between anions made or broken, so its mean needn't be the difference of the mean levels. A carrier counts as spread if under about half of it lies in a sphere of 15 atoms' volume. So small a cell can't hold a shallow, hydrogen-like state. A state with no unpaired electron is spin-restricted. Each method has its own state of each charge, which is the lowest that it found, except that one with a spread carrier has to be 0.7 eV lower to count, and one with a carrier trapped elsewhere 0.5 eV. Charges that weren't tried can be lower, as the film itself can trap further carriers. A bond is any contact within 0.45 Å of the covalent radii's sum that no third atom bridges at over 80°. Formation energies have the Fermi level at the method's own valence edge, and exchange atoms with hcp Cd and Si. They leave out what the glass itself gained, where undoing the defect shows a gain. If the Cd held all the change, its formal valence would be the charge plus 4. An atom's spin or share is that in its Voronoi cell.", "charges_tried": ["0", "−1", "−2"], "site": "3 of 6", "place_angstrom": [0.46, 10.37, 4.87], "bonds_of_the_Si_that_was_there_in_r2scan": "O at 1.58, O at 1.63, O at 1.67, O at 1.70 Å", "the_host_cells_atoms_by_number_of_bonds_in_r2scan": {"Hf": {"5": 3, "6": 9, "7": 6}, "O": {"2": 35, "3": 35, "4": 2}, "Si": {"4": 18}}, "structure_before_relaxing_made_from_the_r2scan_host": {"lattice_angstrom": [[11.518, -0.113, 0.34], [-0.113, 11.461, 0.199], [0.34, 0.199, 11.289]], "positions_angstrom": {"Hf1": [7.66, 9.2, 2.18], "Hf2": [6.88, 6.23, 3.73], "Hf3": [9.66, 10.24, 7.6], "Hf4": [7.88, 3.55, 4.8], "Hf5": [10.28, 5.76, 9.98], "Hf6": [1.87, 8.16, 2.47], "Hf7": [10.61, 1.58, 5.61], "Hf8": [9.3, 8.92, 10.45], "Hf9": [7.27, 6.75, 11.38], "Hf10": [7.3, 0.22, 5.04], "Hf11": [2.53, 3.62, 5.85], "Hf12": [1.2, 1.51, 1.29], "Hf13": [2.42, 6.29, 8.42], "Hf14": [11.29, 7.45, 7.28], "Hf15": [5.84, 5.38, 6.86], "Hf16": [1.48, 0.86, 7.5], "Hf17": [9.59, 0.59, 2.69], "Hf18": [4.98, 1.98, 6.75], "O19": [6.54, 9.59, 6.0], "O20": [5.34, 0.03, 6.17], "O21": [5.98, 5.49, 8.83], "O22": [7.21, 1.67, 10.68], "O23": [5.86, 9.75, 2.57], "O24": [10.62, 7.07, 11.47], "O25": [10.53, 7.1, 2.91], "O26": [0.44, 6.56, 8.76], "O27": [6.72, 6.99, 5.91], "O28": [11.37, 9.42, 6.47], "O29": [9.76, 3.47, 5.84], "O30": [6.53, 2.09, 5.36], "O31": [7.47, 4.14, 2.76], "O32": [2.27, 10.68, 8.38], "O33": [4.5, 3.94, 6.6], "O34": [4.78, 9.69, 8.24], "O35": [9.92, 5.5, 7.9], "O36": [4.1, 11.14, 3.84], "O37": [10.92, 6.75, 5.5], "O38": [9.6, 9.0, 1.24], "O39": [0.94, 3.48, 1.36], "O40": [8.79, 10.44, 9.35], "O41": [4.07, 6.64, 6.83], "O42": [8.59, 7.06, 9.86], "O43": [3.47, 5.2, 9.66], "O44": [3.64, 10.18, 10.57], "O45": [4.86, 0.98, 9.79], "O46": [3.94, 9.11, 5.83], "O47": [4.98, 6.28, 3.23], "O48": [0.95, 9.36, 3.75], "O49": [2.9, 8.11, 9.14], "O50": [2.88, 7.24, 4.4], "O51": [5.47, 6.03, 11.29], "O52": [6.28, 4.71, 4.91], "O53": [9.72, 2.86, 8.24], "O54": [4.51, 0.02, 1.01], "O55": [0.67, 8.42, 0.95], "O56": [7.76, 8.18, 4.07], "O57": [0.88, 2.35, 5.79], "O58": [3.36, 9.27, 2.07], "O59": [7.47, 6.99, 1.95], "O60": [11.11, 0.34, 1.5], "O61": [1.78, 7.71, 6.72], "O62": [3.01, 4.6, 4.2], "O63": [3.63, 1.87, 4.95], "O64": [3.06, 2.02, 7.4], "O65": [8.87, 5.54, 4.36], "O66": [5.37, 3.51, 10.48], "O67": [1.83, 4.95, 7.04], "O68": [8.08, 4.77, 0.2], "O69": [8.18, 10.69, 3.71], "O70": [2.5, 6.3, 2.16], "O71": [0.56, 1.94, 8.87], "O72": [9.82, 1.42, 10.4], "O73": [8.67, 0.18, 6.36], "O74": [10.49, 8.63, 8.75], "O75": [10.81, 3.91, 10.33], "O76": [2.63, 1.03, 11.13], "O77": [8.84, 8.62, 6.59], "O78": [10.95, 2.26, 3.45], "O79": [10.83, 11.32, 4.65], "O80": [7.52, 8.84, 11.43], "O81": [8.19, 11.25, 1.25], "O82": [11.07, 0.33, 7.19], "O83": [8.67, 1.66, 4.22], "O84": [1.79, 11.28, 5.4], "O85": [9.98, 4.26, 1.9], "O86": [8.54, 2.22, 1.32], "O87": [6.26, 2.34, 8.23], "O88": [11.47, 4.84, 3.86], "O89": [7.74, 4.32, 6.9], "O90": [2.12, 1.01, 2.9], "Si91": [3.19, 7.68, 5.93], "Si92": [7.57, 8.34, 5.68], "Si93": [10.4, 6.05, 4.17], "Si94": [11.27, 3.71, 2.73], "Si95": [9.3, 4.13, 7.3], "Si96": [10.69, 7.78, 1.45], "Si97": [8.47, 3.89, 1.51], "Si98": [5.95, 2.17, 9.79], "Si99": [3.33, 9.64, 9.08], "Si100": [4.42, 10.41, 2.42], "Si101": [5.05, 9.92, 6.68], "Si102": [5.02, 5.05, 10.07], "Si103": [3.41, 5.94, 3.43], "Si104": [4.0, 0.22, 10.91], "Si105": [8.57, 1.3, 11.39], "Si106": [2.99, 0.63, 4.18], "Si107": [10.66, 2.5, 9.55], "Cd108": [0.46, 10.37, 4.87]}}, "gap_in_hse06_ev": 6.04, "gap_in_r2scan_ev": 4.88, "levels": [{"charges": "0/−1", "above_valence_edge_in_hse06_ev": 2.42, "below_conduction_edge_in_hse06_ev": 3.61, "above_valence_edge_in_r2scan_ev": 1.58, "notes_on_hse06": ["Here a carrier lies mainly on the film's atoms beyond the defect's first neighbours at charge 0, in a trap that the film has anyway or that the defect made."]}, {"charges": "−1/−2", "above_valence_edge_in_hse06_ev": 1.61, "below_conduction_edge_in_hse06_ev": 4.42, "above_valence_edge_in_r2scan_ev": 0.8, "notes_on_hse06": ["Here the spin changes on the atoms beside the Cd, and hardly on the Cd itself."]}, {"charges": "0/−2", "above_valence_edge_in_hse06_ev": 2.02, "below_conduction_edge_in_hse06_ev": 4.02, "above_valence_edge_in_r2scan_ev": 1.19, "notes_on_hse06": ["Here a carrier lies mainly on the film's atoms beyond the defect's first neighbours at charge 0, in a trap that the film has anyway or that the defect made."]}], "vertical_levels": [{"from_charge": "−1", "to_charge": "−2", "above_valence_edge_in_hse06_ev": 3.12, "below_conduction_edge_in_hse06_ev": 2.91}, {"from_charge": "−2", "to_charge": "−1", "above_valence_edge_in_hse06_ev": 0.38, "below_conduction_edge_in_hse06_ev": 5.66}], "states_in_hse06": [{"charge": "0", "unpaired_electrons": 0, "carriers": "some trapped elsewhere in the film", "lowest_of_the_charges_tried_at_fermi_levels": "below 2.02 eV", "formation_energy_in_r2scan_ev": 7.93, "bonds_of_the_added_Cd": "O at 2.02, O at 2.18, O at 2.19, O at 2.45 Å", "new_bonds_between_anions": ["O28–O74 at 1.46 Å"], "trapped_pairs": [{"what": "two holes, in a new bond", "mainly_on": [{"atom": "O28", "from_the_added_atom_angstrom": 3.3, "bonds": "O at 1.46, Hf at 2.13, Hf at 2.15 Å"}, {"atom": "O74", "from_the_added_atom_angstrom": 4.6, "bonds": "O at 1.46, Hf at 2.20, Hf at 2.34 Å"}]}], "other_minima": [{"uncorrected_energy_over_this_in_hse06_ev": 0.64, "unpaired_electrons": 0, "carriers": "on or beside the defect"}], "unpaired_electrons_tried_in_either_method": [0, 2], "starts": {"HSE06": 5, "r²SCAN": 29}, "largest_force_ev_per_angstrom": 0.035, "relaxed_positions_of_atoms_that_moved_over_0.15_angstrom": {"Hf1": [7.5, 9.17, 2.12], "Hf2": [6.81, 6.04, 3.45], "Hf3": [9.72, 10.13, 7.36], "Hf5": [10.4, 5.59, 10.07], "Hf7": [10.64, 1.48, 5.44], "Hf8": [9.32, 8.72, 10.4], "Hf9": [7.23, 6.64, 11.18], "Hf12": [1.16, 1.5, 1.47], "Hf13": [2.6, 6.38, 8.5], "Hf14": [11.61, 6.72, 7.25], "Hf15": [5.99, 5.47, 7.03], "Hf16": [1.6, 0.74, 7.32], "Hf18": [4.97, 2.15, 6.77], "O19": [6.59, 9.7, 6.1], "O20": [5.38, 0.13, 6.31], "O21": [6.13, 5.51, 9.07], "O22": [7.14, 1.51, 10.59], "O23": [5.65, 9.62, 2.3], "O25": [10.2, 7.16, 2.91], "O26": [0.61, 6.41, 8.99], "O27": [6.92, 7.17, 6.53], "O28": [11.31, 8.78, 7.78], "O33": [4.46, 4.11, 6.71], "O35": [10.16, 5.19, 7.99], "O36": [4.5, 11.5, 3.83], "O37": [10.75, 6.58, 5.54], "O40": [9.14, 10.23, 9.2], "O41": [4.21, 6.71, 7.02], "O42": [8.72, 6.85, 9.81], "O45": [4.7, 1.07, 9.77], "O47": [4.96, 5.79, 2.98], "O48": [0.91, 8.47, 3.99], "O49": [2.98, 8.14, 9.29], "O50": [3.4, 7.17, 4.45], "O52": [6.37, 4.91, 5.06], "O53": [9.61, 2.64, 8.26], "O54": [4.55, 0.18, 0.99], "O55": [0.55, 8.47, 1.07], "O56": [7.27, 8.02, 4.07], "O58": [3.05, 9.8, 2.43], "O59": [7.38, 6.98, 1.76], "O61": [1.95, 7.71, 6.7], "O62": [2.8, 4.61, 4.24], "O63": [3.81, 2.21, 4.92], "O66": [5.4, 3.47, 10.64], "O67": [1.61, 5.21, 6.94], "O69": [7.92, 10.65, 3.67], "O71": [0.41, 1.65, 8.65], "O72": [9.76, 1.25, 10.41], "O73": [8.83, 0.29, 6.32], "O74": [10.23, 8.0, 8.38], "O75": [10.83, 3.68, 10.3], "O76": [2.56, 1.04, 11.27], "O77": [8.96, 8.88, 6.02], "O79": [10.54, 11.37, 4.37], "O80": [7.52, 8.72, 11.18], "O81": [8.05, 11.14, 1.21], "O82": [11.38, -0.1, 6.71], "O84": [2.4, 11.48, 5.65], "O85": [9.93, 4.14, 1.82], "O86": [8.4, 2.13, 1.27], "O87": [6.2, 2.48, 8.3], "O88": [11.42, 4.96, 3.69], "O90": [2.2, 0.98, 3.07], "Si91": [3.39, 7.68, 5.97], "Si95": [9.35, 3.94, 7.35], "Si100": [4.41, 10.62, 2.44], "Si105": [8.48, 1.18, 11.36], "Si106": [3.29, 0.84, 4.27], "Si107": [10.62, 2.28, 9.51], "Cd108": [0.81, 10.38, 4.64]}}, {"charge": "−1", "unpaired_electrons": 1, "carriers": "on or beside the defect", "formation_energy_in_r2scan_ev": 9.5, "correction_included_in_hse06_ev": -0.05, "bonds_of_the_added_Cd": "O at 2.13, O at 2.15, O at 2.16, O at 2.16 Å", "atoms_with_most_spin": [{"atom": "O48", "spin": 0.88, "from_the_added_atom_angstrom": 2.2, "bonds": "Hf at 2.00, Cd at 2.16 Å"}], "other_minima": [{"uncorrected_energy_over_this_in_hse06_ev": 0.1, "unpaired_electrons": 1}], "unpaired_electrons_tried_in_either_method": [1], "starts": {"HSE06": 3, "r²SCAN": 10}, "largest_force_ev_per_angstrom": 0.034, "relaxed_positions_of_atoms_that_moved_over_0.15_angstrom": {"Hf6": [2.11, 8.07, 2.21], "Hf12": [1.2, 1.5, 1.45], "Hf16": [1.53, 0.81, 7.36], "O23": [5.7, 9.55, 2.46], "O25": [10.31, 7.13, 2.96], "O28": [11.31, 9.2, 6.66], "O36": [4.44, 11.42, 3.84], "O37": [10.83, 6.61, 5.58], "O48": [0.87, 8.37, 3.74], "O50": [3.03, 7.27, 4.3], "O58": [3.1, 9.71, 2.35], "O63": [3.84, 2.12, 4.89], "O69": [7.95, 10.76, 3.62], "O70": [2.72, 6.22, 2.04], "O71": [0.52, 1.89, 8.72], "O74": [10.39, 8.41, 8.81], "O76": [2.65, 1.01, 11.3], "O79": [10.57, 11.41, 4.44], "O82": [11.16, 0.24, 7.02], "O84": [2.3, 11.44, 5.63], "O90": [2.21, 0.95, 3.04], "Si100": [4.46, 10.55, 2.45], "Si106": [3.24, 0.78, 4.27], "Cd108": [0.72, 10.31, 4.68]}}, {"charge": "−2", "unpaired_electrons": 0, "lowest_of_the_charges_tried_at_fermi_levels": "above 2.02 eV", "formation_energy_in_r2scan_ev": 10.3, "correction_included_in_hse06_ev": 0.27, "bonds_of_the_added_Cd": "O at 2.04, O at 2.16, O at 2.20, O at 2.20 Å", "unpaired_electrons_tried_in_either_method": [0], "starts": {"HSE06": 2, "r²SCAN": 9}, "largest_force_ev_per_angstrom": 0.015, "relaxed_positions_of_atoms_that_moved_over_0.15_angstrom": {"Hf3": [9.74, 10.11, 7.55], "Hf6": [1.98, 8.16, 2.2], "Hf12": [1.19, 1.51, 1.46], "Hf16": [1.53, 0.8, 7.35], "O23": [5.69, 9.57, 2.44], "O25": [10.28, 7.08, 2.88], "O28": [11.38, 9.23, 6.76], "O36": [4.43, 11.41, 3.86], "O37": [10.8, 6.67, 5.54], "O40": [8.97, 10.39, 9.35], "O41": [4.18, 6.7, 6.98], "O42": [8.48, 6.93, 9.88], "O47": [5.09, 5.99, 3.01], "O48": [0.95, 8.41, 3.71], "O50": [3.39, 7.19, 4.43], "O54": [4.65, 0.1, 0.98], "O55": [0.56, 8.34, 0.87], "O58": [3.07, 9.77, 2.29], "O61": [1.88, 7.59, 6.67], "O63": [3.84, 2.12, 4.91], "O68": [7.95, 4.68, 0.24], "O69": [7.95, 10.75, 3.63], "O74": [10.3, 8.28, 8.77], "O76": [2.66, 1.05, 11.31], "O79": [10.57, 11.4, 4.46], "O82": [11.13, 0.26, 7.05], "O84": [2.27, 11.46, 5.64], "O90": [2.22, 1.0, 3.04], "Si100": [4.44, 10.56, 2.45], "Si106": [3.23, 0.78, 4.28], "Cd108": [0.75, 10.21, 4.65]}}]}